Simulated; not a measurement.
{"formula": "SrMnSbF", "space_group": "P4/nmm", "property": "surface energy and band edges", "of": {"face": "(1 0 0)", "termination": "SrMnSbF, with SrMnSbF at 2.16 Å beneath it as cut"}, "method": {"name": "r²SCAN on a slab, with HSE06 for the band edges that are marked so", "program": "dft", "known_error": "Magnets with a gap are untested, and on ten faces of other crystals ionisation energies were on average 0.8 eV too low in r²SCAN and 0.4 eV off in HSE06, and up to 1.7 and 1.1 too low."}, "notes": ["The slab was started in the crystal's magnetic order, and no other was tried at the face.", "The band edges are the crystal's own, and leave out the face's states in the gap.", "The moments are sizes, for each element's outermost atoms, however deep those lie. Each is within a sphere whose radius is about 0.4 of its atom's shortest bond, so a change in that bond at the face changes the value by that alone.", "The cut breaks 9.8 Sr–Sb (3.53 Å), 4.9 Mn–Sb (2.74 Å) and 4.9 Sr–F (2.52 Å) bonds per nm², besides 4.9 Mn–Mn (3.05 Å) contacts, for the two new faces together.", "The slab's atoms weren't shaken in DFT, so any distortion that orders the orbitals at the face may have been missed. In our tests with a U on six faces whose ions have a choice of orbitals, shaking lowered two surface energies, by 12 and 23%.", "The slab is bare and stoichiometric. A learned potential (PET-OMat) chose its cut and starting positions, from which r²SCAN relaxed it, with its middle held. A reconstruction may have been missed.", "The values leave out spin–orbit coupling.", "The remaining notes are on the crystal's structure and ground state.", "r²SCAN can choose the wrong magnetic order, or give one to a crystal that really has none."], "caution": "Some of these results are doubtful; see the notes after them.", "values": {"surface_energy_J_per_m2": 0.8, "ionisation_energy_eV": 3.6, "electron_affinity_eV": 2.71, "ionisation_energy_hse06_eV": 3.92, "electron_affinity_hse06_eV": 2.46, "gap_at_face_eV": 0.5, "filled_surface_states_above_valence_top_eV": 0.39, "tensile_surface_stress_averaged_over_directions_N_per_m": -0.3, "outer_atoms_move_out_from_slab_middle_A": {"Sr": -0.27, "Mn": -0.19, "Sb": 0.14, "F": -0.21}, "moment_within_spheres_of_topmost_atoms_μB": {"Mn": 4.17}, "their_moment_within_spheres_in_the_crystal_μB": {"Mn": 4.12}}, "structure": {"origin_choice": 2, "cell": {"a": 4.319, "c": 9.483}, "sites": [["Sr", "2c", 0.25, 0.25, 0.3639], ["Mn", "2a", 0.75, 0.25, 0], ["Sb", "2c", 0.25, 0.25, 0.8222], ["F", "2b", 0.75, 0.25, 0.5]], "relaxed_in": "r²SCAN", "starting_structure": "a calculated one from the Materials Project", "slab": {"atoms": 40, "thickness_A": 21.6, "surface_cell": {"a": 4.32, "b": 9.48, "gamma": 90.0}}}, "ground_state": {"method": "r²SCAN", "program": "dft", "energy_above_hull_meV_per_atom": 0, "magnetic_order": "antiferromagnetic"}, "notes_on_the_results": {"notes": ["Those differ slightly, which adds to the error of any difference between the runs, and can by itself fail a check.", "The remaining notes are on the crystal's structure and ground state.", "Without a U, the gap in r²SCAN of a compound with moments on an open d shell can be several times too narrow."]}, "run_times": {"this_property": ["The learned potential PET-OMat, first guess at the structure, which DFT may not use (8 atoms): 8 s on 4 vCPUs (AMD EPYC).", "The learned potential PET-OMat, screening and relaxations of candidate slabs, 5 runs (at most 96 atoms): from 21 s (1 face) to 2.3 min (12 faces) on 16 vCPUs (AMD EPYC), summing to 5.0 min.", "r²SCAN single point, 2 runs (48 atoms, spin-polarised, cell with vacuum): 3.9 min (25 k-points) and 13 min (81 k-points) on 16 vCPUs (AMD EPYC).", "r²SCAN single point, 5 runs (spin-polarised): from 33 s (8 atoms, 180 k-points) to 74 s (24 atoms, 8 k-points, cell with vacuum) on 4 vCPUs (Intel Xeon), summing to 4.0 min.", "r²SCAN single point, 12 runs (spin-polarised): from 13 s (24 atoms, 8 k-points, cell with vacuum) to 2.2 min (48 atoms, 15 k-points, cell with vacuum) on 16 vCPUs, summing to 7.2 min.", "r²SCAN relaxation in a fixed cell, 8 runs (spin-polarised, cell with vacuum): from 30 s (24 atoms, 18 k-points, 5 steps) to 3.2 min (40 atoms, 18 k-points, 5 steps) on 16 vCPUs, summing to 14 min.", "r²SCAN single point with band energies, 4 runs (spin-polarised, cell with vacuum): from 82 s to 6.7 min (both of those: 40 atoms, 21 k-points, bands at 21 k-points) on 16 vCPUs, summing to 14 min.", "r²SCAN single point with band energies, 2 runs (8 atoms, bands at 1 k-point, spin-polarised): 18 s (75 k-points) and 22 s (147 k-points) on 4 vCPUs (Intel Xeon).", "HSE06 single point with band energies (8 atoms, 75 k-points, bands at 1 k-point, spin-polarised): 15 s on 16 vCPUs (AMD EPYC).", "HSE06 single point, 4 runs (spin-polarised, cell with vacuum): from 80 s to 4.2 min (both of those: 24 atoms, 8 k-points) on 16 vCPUs, summing to 13 min.", "Together these used 19 vCPU-hours.", "These runs were for 5 cuts of its faces together."]}}